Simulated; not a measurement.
{"series": "Li between the atoms in diamond, at each charge, as a scatterer of heat", "what_changes": "the charge", "about": "These values are gathered from the members' own records, and the series may have further members that aren't given here. A pair of members is compared in the methods that have both. The methods disagree on it if two put it in opposite orders, each by more than any stated margin, and it's otherwise too close to tell if one is within that margin. Signs are counted likewise. A percentage is null where the mean size is within the margin. Agreement between methods doesn't show that they're right.", "quantities": [{"quantity": "the thermal resistivity that 1e20 defects per cm³ add at 300 K, in m K/kW", "methods_and_checks": ["Each value is from VASP's force constants in that method, our T-matrix for one defect, and phono3py's Boltzmann equation, with our own sum over the three lowest branches. HSE06 and PBEsol take part of their force constants from r²SCAN, so the three aren't independent. Scattering by free carriers is left out, and for dopants that give them the measured added resistivity is typically four times r²SCAN's. For other impurities r²SCAN's is typically off by a factor of 1.6, either way. Both missed our pass mark of 1.5. Defects nearly always lower the conductivity, so the tally of signs says little here."], "members": [{"member": "a charge of +1", "r²SCAN": 0.382, "HSE06": 0.307, "PBEsol": 0.361}, {"member": "a charge of 0", "r²SCAN": 0.66, "HSE06": 0.56, "PBEsol": 0.69}, {"member": "a charge of −1", "r²SCAN": 0.85, "HSE06": 0.714, "PBEsol": 0.83}], "agreement": {"all methods": {"on_each_member's_sign": {"agree": 3, "disagree": 0}, "on_each_pair's_order": {"agree": 3, "disagree": 0}}, "HSE06 against r²SCAN": {"on_each_member's_sign": {"agree": 3, "disagree": 0}, "on_each_pair's_order": {"agree": 3, "disagree": 0}, "mean_difference": -0.104, "mean_absolute_difference_as_percent_of_the_mean_size": 16.4, "mean_absolute_difference_in_changes_between_members_as_percent_of_their_mean_size": 13.0}, "PBEsol against r²SCAN": {"on_each_member's_sign": {"agree": 3, "disagree": 0}, "on_each_pair's_order": {"agree": 3, "disagree": 0}, "mean_difference": -0.00367, "mean_absolute_difference_as_percent_of_the_mean_size": 3.8, "mean_absolute_difference_in_changes_between_members_as_percent_of_their_mean_size": 10.9}}}, {"quantity": "the fall in the conductivity, as a mean over directions, at 300 K with 1e20 defects per cm³, in per cent", "methods_and_checks": ["Each value is from VASP's force constants in that method, our T-matrix for one defect, and phono3py's Boltzmann equation, with our own sum over the three lowest branches. HSE06 and PBEsol take part of their force constants from r²SCAN, so the three aren't independent. Scattering by free carriers is left out, and for dopants that give them the measured added resistivity is typically four times r²SCAN's. For other impurities r²SCAN's is typically off by a factor of 1.6, either way. Both missed our pass mark of 1.5. Defects nearly always lower the conductivity, so the tally of signs says little here."], "members": [{"member": "a charge of +1", "r²SCAN": 46.3, "HSE06": 43.6, "PBEsol": 44.5}, {"member": "a charge of 0", "r²SCAN": 59.8, "HSE06": 58.4, "PBEsol": 60.5}, {"member": "a charge of −1", "r²SCAN": 65.7, "HSE06": 64.2, "PBEsol": 64.8}], "agreement": {"margin": 1.0, "all methods": {"on_each_member's_sign": {"agree": 3, "disagree": 0}, "on_each_pair's_order": {"agree": 3, "disagree": 0}}, "HSE06 against r²SCAN": {"on_each_member's_sign": {"agree": 3, "disagree": 0}, "on_each_pair's_order": {"agree": 3, "disagree": 0}, "mean_difference": -1.87, "mean_absolute_difference_as_percent_of_the_mean_size": 3.3, "mean_absolute_difference_in_changes_between_members_as_percent_of_their_mean_size": 6.7}, "PBEsol against r²SCAN": {"on_each_member's_sign": {"agree": 3, "disagree": 0}, "on_each_pair's_order": {"agree": 3, "disagree": 0}, "mean_difference": -0.667, "mean_absolute_difference_as_percent_of_the_mean_size": 2.0, "mean_absolute_difference_in_changes_between_members_as_percent_of_their_mean_size": 12.9}}}]}